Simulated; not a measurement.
{"formula": "YPd2In3", "space_group": "Immm", "property": "electric field gradients and quadrupole couplings", "method": {"name": "r²SCAN", "program": "our DFT code", "known_error": "In our tests on 74 crystals, 83 quadrupole couplings of various elements lay typically 10% from the measured ones, and within 25% four times in five, though small ones can be far off."}, "notes": ["The gradients are for atoms at rest. Vzz is the tensor's principal value of largest size. A coupling is the size of eQVzz/h, for the isotope's tabulated quadrupole moment Q (Stone, IAEA, INDC(NDS)-0833, 2021). A site's number counts its element's sites in the structure's order.", "Spin–orbit coupling is left out, which can move the gradients at and beside In. In our tests it moved some heavy elements' by next to nothing, and Bi's in Bi₂Se₃ by over half."], "caution": "Some of these results are doubtful; see the notes after them.", "values": {"sites": {"Y": {"Vzz_1e21_V_per_m2": 7.41, "asymmetry": 0.13}, "Pd1": {"Vzz_1e21_V_per_m2": -8.85, "asymmetry": 0.85, "isotope": "105Pd", "quadrupole_coupling_size_MHz": 141, "highest_NQR_line_MHz": 38.3}, "Pd2": {"Vzz_1e21_V_per_m2": 2.92, "asymmetry": 0.37, "isotope": "105Pd", "quadrupole_coupling_size_MHz": 46.5, "highest_NQR_line_MHz": 13.6}, "In1": {"Vzz_1e21_V_per_m2": -16.3, "asymmetry": 0.63, "Vzz_axis": "along b (towards a neighbouring In)", "isotope": "115In", "quadrupole_coupling_size_MHz": 304, "highest_NQR_line_MHz": 49.0}, "In2": {"Vzz_1e21_V_per_m2": -12.7, "asymmetry": 0.35, "Vzz_axis": "at 19° to its shortest bond (to Pd)", "isotope": "115In", "quadrupole_coupling_size_MHz": 236, "highest_NQR_line_MHz": 39.0}}}, "structure": {"cell": {"a": 4.044, "b": 9.001, "c": 14.186}, "sites": [["Y", "4i", 0, 0, 0.3735], ["Pd", "4g", 0, 0.3484, 0], ["Pd", "4j", 0.5, 0, 0.2064], ["In", "4h", 0, 0.3459, 0.5], ["In", "8l", 0, 0.2055, 0.1728]], "relaxed_in": "r²SCAN", "starting_structure": "a calculated one from the Alexandria database"}, "ground_state": {"method": "r²SCAN", "program": "our DFT code", "energy_above_hull_meV_per_atom": 64, "magnetic_order": "none"}, "notes_on_the_results": {"notes": ["By Löwdin's projections, In1's p orbital along the axis of Vzz holds 0.83 electrons, and the two across it 0.60 each on average; In2's p orbital along the axis of Vzz holds 0.85 electrons, and the two across it 0.65 each on average. These counts move charge from anions to cations, so they compare only between sites with like neighbours, and to about 0.03 electron. In our tests such counts followed large changes of a gradient, but not always those of about 10%.", "The gradient at Pd1 and Pd2 is what is left of large parts that cancel. In our repeats of gradients over 0.3 × 10²¹ V/m² that passed our other checks, our DFT code's and VASP's sizes differed by over a quarter at 3 of 36 sites of Pd and 12 of 55 of Pt.", "At Y, Pd1 and Pd2, a coarser mesh of k-points may change the gradient by up to a quarter, or by 0.04 × 10²¹ V/m² where it is small.", "Where the asymmetry is near 1, Vzz's sign and axis say little."]}, "run_times": {"this_property": ["Our DFT code, r²SCAN single point with electric field gradients, 2 runs (12 atoms): 20 s (400 k-points) and 28 s (864 k-points) on 16 vCPUs (Intel Xeon).", "Our DFT code, r²SCAN single point (12 atoms, 400 k-points): 14 s on 16 vCPUs (AMD EPYC).", "Together these used 17 vCPU-minutes."]}}